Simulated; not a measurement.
{"formula": "InAlTe3", "space_group": "Cc", "property": "doping limits", "method": {"name": "r²SCAN+rVV10 supercells of the charged native defects, at one k-point, corrected for their size, and set against HSE06's band edges", "program": "VASP 6.6.1, with our DFT code for the band edges and the permittivity, and pydefect 0.10.1 for the correction", "known_error": "Where two crystals' limits differed by 0.75 eV or more, the one with the lower value had reached the higher measured carrier density in 26 of 26 p-type pairs, mostly against three oxides, and 36 of 47 n-type ones, and in wide gaps the limits can be too hopeful by 0.7 eV or more."}, "notes": ["The limits are from vacancies of In, Al and Te; interstitial In, Al and Te; the antisites Te on Al, Te on In, Al on Te, In on Te and In on Al. Net charges are in brackets, with any spin. With its electrons paired, each is taken at its usual charges, or, if it has none, at growing charges of both signs, up to one that is too great for it, and beyond 4 only as far as its ions' full charges lead. Unpaired electrons are tried where one of those states has a level for them. A listed state needn't be the defect's stable one anywhere in the gap, and at a high charge may include carriers that the host traps beside it. The supercell has 50 atoms, and its images lie 11.8 Å apart. There, at one mean-value k-point, away from Γ, VASP relaxed 102 defect structures with PBEsol, and then, with r²SCAN+rVV10, each defect's best at each charge that it held. A relaxation stops, often at its first step in the second functional, once it is predicted to gain under 4 meV more in the first or 8 meV in the second, and that gain is counted. One that runs out of steps may have up to 50 meV left. The size correction (after Kumagai and Oba) uses a static permittivity of 10.4 to 13.3 by axis.", "A limit is the Fermi level at which the first of these native defects costs nothing, and says nothing of whether a dopant dissolves or is shallow.", "The remaining notes are on the crystal's structure and ground state.", "The gap in r²SCAN+rVV10 is typically 20 to 30% too narrow, by our tests.", "With spin–orbit coupling a gap in r²SCAN+rVV10 is usually too narrow, so it needn't be nearer the real one than the gap without."], "values": {"host_band_gap_eV": 1.6, "p_type_limit_above_valence_band_eV": -0.11, "n_type_limit_below_conduction_band_eV": 0.07, "growth_for_these_limits": "the best for each doping"}, "structure": {"cell": {"a": 7.405, "b": 13.027, "c": 7.349, "beta": 106.73}, "sites": [["In", "4a", 0, 0.2481, 0], ["Al", "4a", 0.0296, 0.4167, 0.5079], ["Te", "4a", 0.3629, 0.0712, 0.6335], ["Te", "4a", 0.3873, 0.4259, 0.6466], ["Te", "4a", 0.4001, 0.2603, 0.0996]], "relaxed_in": "r²SCAN+rVV10", "starting_structure": "a calculated one, made by putting other elements into a structure from the Materials Project or the Crystallography Open Database and relaxing it with the learned potential PET-OMat"}, "ground_state": {"method": "r²SCAN+rVV10", "program": "our DFT code", "energy_above_hull_meV_per_atom": 0, "magnetic_order": "none"}, "notes_on_the_results": {"notes": ["Aligned by the mean electrostatic potential, HSE06's valence-band top lies 0.24 eV below r²SCAN+rVV10's, and its conduction-band bottom 0.17 eV above r²SCAN+rVV10's, whose gap is 1.20 eV with the supercell's settings. These values leave out spin–orbit coupling, which narrows the ground state's gap by 0.14 eV. The chemical potentials are bounded by the crystal's competing phases, calculated in our DFT code with r²SCAN+rVV10 at 0 K. Any lower form of its own formula is ignored.", "p-type limit: −0.11 eV, counted from the valence-band top into the gap, and so inside the band. Only with the Fermi level there would interstitial In (3+) cost nothing. By HSE06's edges that is too near the edge to tell whether p-type doping is hindered. This is in the growth that favours p-type doping most, with chemical potentials, counted from the elements at 0 K, of −1.06 eV for In, −1.31 eV for Al and 0.00 eV for Te, in equilibrium with elemental Te and solid Al₂Te₃ from the Materials Project.", "In that growth, with the Fermi level at the valence-band top, the formation energies, in the order in which the donors would pin it, are 0.32 eV for interstitial In (3+), 0.38 eV for interstitial Al (3+), 0.62 eV for Te on In (3+), 1.37 eV for Te on In (4+, spin 1/2), 0.89 eV for Te on In (2+, spin 1/2), 0.97 eV for interstitial In (2+, spin 1/2), 2.00 eV for In on Te (3+), 1.41 eV for interstitial Al (2+, spin 1/2), 0.79 eV for Te on In (+), 1.60 eV for the Te vacancy (2+), 0.86 eV for Te on Al (+), 3.05 eV for Al on Te (3+), 2.29 eV for In on Te (2+, spin 1/2), 5.94 eV for Al on Te (5+), 4.76 eV for Al on Te (4+, spin 1/2), 1.33 eV for interstitial In (+), 3.12 eV for Al on Te (2+, spin 1/2), 1.81 eV for In on Te (+), 2.30 eV for the Te vacancy (+, spin 1/2) and 2.62 eV for Al on Te (+). Where a defect costs more at a greater charge, by these energies it never takes that charge with the Fermi level in the gap. For a lower form of Al on Te (5+) and In on Te (5+) there is only a rough estimate from PBEsol, by which each would pin the Fermi level later. Interstitial In (3+) has 4 Te at 2.77 to 2.85 Å.", "n-type limit: 0.07 eV, counted from the conduction-band bottom into the gap. With the Fermi level there, the In vacancy (3−) costs nothing. By HSE06's edges that is too near the edge to tell whether n-type doping is hindered. This is in the growth that favours n-type doping most, with chemical potentials, counted from the elements at 0 K, of −0.52 eV for In, −0.78 eV for Al and −0.36 eV for Te, in equilibrium with solid Al₂Te₃ from the Materials Project and solid InTe (structure by analogy). The limit depends on how stable solid InTe really is, for which only a predicted structure was used.", "In that growth, with the Fermi level at the conduction-band bottom, the formation energies, in the order in which the acceptors would pin it, are −0.22 eV for the In vacancy (3−), −0.10 eV for the Al vacancy (3−), 0.18 eV for the In vacancy (2−, spin 1/2), 0.19 eV for the Al vacancy (2−, spin 1/2), 0.86 eV for In on Te (3−), 0.63 eV for the Te vacancy (2−), 1.11 eV for the Te vacancy (3−, spin 1/2), 0.85 eV for In on Al (2−), 1.30 eV for Al on Te (3−), 1.08 eV for In on Te (2−, spin 1/2), 1.49 eV for interstitial Te (2−), 1.65 eV for Al on Te (2−, spin 1/2), 0.86 eV for In on Te (−), 1.28 eV for the Te vacancy (−, spin 1/2), 1.43 eV for Al on Te (−) and 2.16 eV for interstitial Te (−, spin 1/2). Where a defect costs more at a greater charge, by these energies it never takes that charge with the Fermi level in the gap. Around the In vacancy (3−), its 4 nearest Te (at first 2.74 to 2.85 Å away) move about 0.3 Å inwards.", "Te on Al (3+) and Te on Al (2+) are left out, since each doesn't hold that charge here, and takes electrons from the valence band or from distant atoms. In on Al (−) is left out, since it doesn't hold that charge here, and gives electrons to the conduction band or to distant atoms. Whether a defect holds a charge was tested only in PBEsol or r²SCAN, so a state that is left out might be held with the Fermi level between r²SCAN's band edge and HSE06's. Both limits lie beyond r²SCAN's own band edges, so such a state could pin the Fermi level sooner. A hole or an electron in a wide orbital that is made of a band's own states is taken to move with that band's edge from r²SCAN to HSE06. The formation energies above include that change, which is 0.17 eV for interstitial Al (2+, spin 1/2), 0.24 eV for Te on In (4+, spin 1/2), 0.24 eV for Te on In (2+, spin 1/2), 0.48 eV for Al on Te (5+), 0.24 eV for Al on Te (2+, spin 1/2), 0.24 eV for Al on Te (4+, spin 1/2) and 0.33 eV for In on Al (2−)."]}, "run_times": {"this_property": ["Our DFT code, r²SCAN single point, 2 runs (10 atoms): 8 s (3×3×3 k-mesh) and 29 s (5×5×5 k-mesh) on 4 vCPUs (Intel Xeon 6975P-C).", "Our DFT code, r²SCAN single point with band energies, 2 runs (10 atoms, 3×3×3 k-mesh): 10 s (bands at 26 k-points) and 93 s (bands at 79 k-points) on 4 vCPUs (AMD EPYC).", "Our DFT code, r²SCAN single point with band energies (10 atoms, 3×3×3 k-mesh, bands at 17 k-points): 6 s on 16 vCPUs (Intel Xeon).", "Our DFT code, HSE06 single point with band energies (10 atoms, 45 k-points, bands at 4 k-points): 2.6 min on 16 vCPUs (AMD EPYC).", "Our DFT code, r²SCAN single point with band energies (10 atoms, 4×4×4 k-mesh, bands at 4 k-points): 19 s on 4 vCPUs (AMD EPYC).", "Our DFT code, r²SCAN DFPT Γ-point phonons, permittivity and Born charges with their ground state (10 atoms, 45 k-points, 5×5×5 k-mesh for the density and further k-points of its own for the field's response): 2.6 min on 16 vCPUs (AMD EPYC).", "pydefect, finite-size charge corrections, 140 runs: 2 to 3 s each on 4 vCPUs, summing to 6.6 min.", "Its runs, timed or not, include those on the perfect crystal, and any on an element, but not those behind its hull of competing phases."]}}